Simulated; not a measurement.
{"formula": "Sc2SiO5", "space_group": "C2/c", "property": "phonon spectrum", "method": {"name": "harmonic phonons by finite displacements in r²SCAN", "program": "The DFT code for the forces and phonopy 4.13 for the interpolation, with our own scripts for the force constants and sums", "known_error": "In our tests of r²SCAN on insulators without moments, the highest optical frequency at Γ, without any longitudinal shift, was typically 1.3% from the measured one (91 crystals) and the entropy at 298 K 1.2% (62), with nine in ten within about 6 and 4%, but one soft polar mode was 30% too low."}, "notes": ["The force constants are from frozen waves at 6 distinct wavevectors, on a superlattice that is at least 12 Å across.", "The LO–TO splitting is from Born charges and ε∞ found by perturbation theory with r²SCAN.", "The optical frequencies at Γ are without the shift of the longitudinal modes.", "The sums over the modes are given whether or not the crystal survives to each temperature, and leave out anharmonicity and thermal expansion.", "An instability between the calculated wavevectors could be missed, as could a weak one to a uniform strain.", "The Debye temperature is that of a Debye spectrum with the same mean frequency, and can lie far from the usual one, which rests on the sound waves.", "The dispersion's lines are in the reciprocal axes of the conventional cell, and run from Γ up to the wave that doubles the primitive cell. A point with * is interpolated, which is least sure for the lowest branches, and can make a real mode imaginary. At ζ = 0 the longitudinal modes have their shift for that direction. Only the lowest and the highest modes are listed, and … stands for the rest.", "Wavevectors q are in the reciprocal axes of the conventional cell.", "The remaining notes are on the crystal's structure and ground state.", "The gap in r²SCAN is typically 20 to 30% too narrow, by our tests."], "values": {"has_imaginary_modes": false, "highest_frequency_cm-1": 1051, "optical_frequencies_at_gamma_cm-1": [116, 123, 125, 127, 144, 145, 154, 156, 161, 164, 179, 180, 181, 186, 191, 192, 197, 210, 224, 225, 231, 232, 235, 243, 243, 254, 255, 265, 270, 272, 296, 296, 302, 308, 309, 313, 330, 337, 344, 347, 358, 360, 360, 363, 372, 378, 380, 383, 395, 395, 401, 407, 408, 415, 428, 431, 431, 442, 460, 473, 493, 526, 530, 539, 543, 546, 559, 559, 567, 570, 575, 591, 606, 615, 635, 668, 673, 878, 885, 907, 910, 910, 917, 919, 927, 928, 930, 954, 955, 960, 985, 992, 1015], "highest_longitudinal_frequency_at_gamma_cm-1": 1051, "frequencies_at_zone_boundary_cm-1": {"q = (1, 0, 1/2)": [74, 74, 101, 101, 127, 127, 138, 138, 140, 140, 160, 160, 172, 172, 188, 188, 191, 191, 193, 193, 207, 207, 223, 223, 232, 232, 242, 242, 257, 257, 263, 263, 278, 278, 292, 292, 303, 303, 325, 325, 348, 348, 351, 351, 368, 368, 374, 374, 385, 385, 399, 399, 404, 404, 412, 412, 421, 421, 432, 432, 442, 442, 483, 483, 527, 527, 546, 546, 553, 553, 561, 561, 571, 571, 591, 591, 665, 665, 690, 690, 880, 880, 909, 909, 914, 914, 921, 921, 932, 932, 954, 954, 998, 998, 1025, 1025], "q = (0, 0, 1/2)": [83, 83, 89, 89, 116, 116, 136, 136, 155, 155, 156, 156, 173, 173, 176, 176, 193, 193, 210, 210, 219, 219, 227, 227, 240, 240, 250, 250, 252, 252, 261, 261, 281, 281, 290, 290, 302, 302, 317, 317, 346, 346, 348, 348, 358, 358, 377, 377, 384, 384, 389, 389, 400, 400, 415, 415, 426, 426, 442, 442, 471, 471, 502, 502, 527, 527, 538, 538, 556, 556, 566, 566, 575, 575, 597, 597, 645, 645, 667, 667, 897, 897, 904, 904, 917, 917, 924, 924, 937, 937, 955, 955, 991, 991, 1011, 1011], "q = (1/2, 1/2, 0)": [89, 104, 112, 119, 119, 126, 130, 144, 161, 162, 166, 172, 178, 182, 185, 190, 196, 198, 203, 206, 213, 222, 224, 230, 233, 240, 245, 247, 253, 259, 263, 267, 277, 290, 299, 302, 310, 323, 324, 328, 334, 337, 347, 350, 358, 361, 363, 374, 379, 392, 396, 402, 403, 406, 410, 414, 416, 420, 436, 444, 453, 456, 479, 483, 519, 520, 538, 545, 555, 556, 556, 567, 576, 578, 595, 615, 616, 649, 671, 685, 885, 901, 905, 914, 916, 917, 923, 925, 932, 944, 945, 974, 982, 993, 1014, 1023], "q = (1, 0, 0)": [95, 96, 101, 104, 118, 125, 128, 136, 147, 148, 150, 169, 173, 176, 177, 185, 188, 190, 193, 208, 209, 210, 216, 221, 227, 229, 238, 247, 251, 252, 264, 274, 276, 287, 292, 294, 317, 322, 322, 331, 336, 346, 349, 351, 351, 367, 367, 377, 380, 386, 392, 399, 403, 403, 412, 417, 423, 424, 437, 438, 451, 464, 470, 493, 528, 530, 543, 547, 548, 554, 563, 563, 564, 573, 584, 585, 666, 666, 675, 684, 897, 897, 902, 903, 914, 918, 919, 924, 939, 942, 945, 951, 974, 990, 1015, 1050], "q = (1/2, 1/2, 1/2)": [101, 103, 108, 116, 123, 132, 136, 145, 157, 160, 165, 170, 174, 179, 188, 192, 200, 204, 206, 210, 214, 217, 229, 231, 234, 239, 241, 242, 254, 262, 268, 280, 282, 289, 292, 302, 303, 313, 316, 320, 339, 342, 344, 346, 353, 356, 367, 377, 378, 384, 392, 399, 399, 407, 414, 416, 423, 438, 441, 446, 450, 456, 462, 479, 522, 531, 540, 545, 548, 552, 554, 567, 573, 587, 593, 615, 626, 662, 662, 677, 885, 901, 909, 912, 915, 917, 919, 926, 935, 949, 952, 953, 989, 992, 1004, 1032]}, "dispersion_cm-1": {"(ζ, 0, 0)": {"ζ = 0": [0, 0, 0, 116, 123, 125, 130, 144, 147, 154, 155, 161, 164, 179, 180, 181, 191, "…", 955, 985, 992, 1015, 1044], "ζ = 1/2*": [61, 62, 101, 111, 123, 127, 130, 140, 140, 145, 153, 162, 170, 171, 172, "…", 954, 979, 994, 1013, 1047], "ζ = 1": [95, 96, 101, 104, 118, 125, 128, 136, 147, 148, 150, 169, 173, 176, 177, "…", 951, 974, 990, 1015, 1050]}, "(0, ζ, 0)": {"ζ = 0": [0, 0, 0, 116, 123, 125, 127, 145, 146, 154, 155, 164, 172, 180, 181, 181, 186, 192, "…", 960, 985, 992, 1015, 1016], "ζ = 1/2*": [90, 104, 112, 114, 119, 128, 136, 150, 156, 157, 164, 168, 181, 181, 186, "…", 959, 989, 993, 1005, 1030], "ζ = 1": [95, 96, 101, 104, 118, 125, 128, 136, 147, 148, 150, 169, 173, 176, 177, "…", 951, 974, 990, 1015, 1050]}, "(0, 0, ζ)": {"ζ = 0": [0, 0, 0, 116, 123, 125, 133, 144, 145, 154, 155, 161, 164, 179, 180, 181, 191, "…", 960, 985, 992, 1003, 1015], "ζ = 1/4*": [44, 46, 65, 113, 116, 123, 137, 142, 147, 150, 159, 167, 168, 173, 173, "…", 957, 987, 992, 1006, 1014], "ζ = 1/2": [83, 83, 89, 89, 116, 116, 136, 136, 155, 155, 156, 156, 173, 173, 176, 176, 193, 193, 210, 210, 219, 219, 227, 227, 240, 240, 250, 250, 252, 252, "…", 924, 924, 937, 937, 955, 955, 991, 991, 1011, 1011]}}, "density_of_states": {"bin_width_cm-1": 100, "percent_of_modes": [2, 17, 18, 17, 12, 12, 5, 0, 2, 13, 2]}, "mean_frequency_cm-1": 442, "mean_frequency_by_element_cm-1": {"Sc": 276, "Si": 597, "O": 478}, "debye_temperature_of_the_mean_frequency_K": 848, "widest_gap_cm-1": 138, "branch_groups": [{"branches": 80, "range_cm-1": [0, 740], "kinetic_energy_percent": {"O": 61, "Sc": 30}}, {"branches": 16, "range_cm-1": [878, 1051], "kinetic_energy_percent": {"O": 70, "Si": 29}}], "zero_point_energy_meV_per_atom": 82.2, "vibrational_free_energy_meV_per_atom": {"50 K": 82, "100 K": 81, "200 K": 75, "298 K": 62, "600 K": -11, "1000 K": -160}, "vibrational_entropy_J_per_K_mol_atoms": {"50 K": 0.6, "100 K": 3.0, "200 K": 9.6, "298 K": 15.7, "600 K": 29.7, "1000 K": 41.5}, "isochoric_heat_capacity_J_per_K_mol_atoms": {"50 K": 1.6, "100 K": 6.1, "200 K": 13.2, "298 K": 17.3, "600 K": 22.2, "1000 K": 23.9}, "isochoric_specific_heat_at_298_K_J_per_g_K": 0.697, "mean_on_site_force_constant_N_per_m": {"Sc": 249, "Si": 748, "O": 282}, "rms_displacement_along_one_axis_at_298_K_Å": {"Sc": 0.07, "Si": 0.06, "O": 0.084}, "rms_displacement_along_one_axis_at_0_K_Å": {"Sc": 0.042, "Si": 0.04, "O": 0.056}, "rms_displacement_by_axis_at_298_K_Å": {"Sc": {"a": 0.066, "b": 0.073, "c": 0.068}, "Si": {"a": 0.061, "b": 0.059, "c": 0.065}, "O": {"a": 0.084, "b": 0.084, "c": 0.086}}}, "structure": {"cell": {"a": 13.664, "b": 6.426, "c": 9.966, "beta": 121.01}, "sites": [["Sc", "8f", 0.0452, 0.2455, 0.4872], ["Sc", "8f", 0.1409, 0.1172, 0.8445], ["Si", "8f", 0.1812, 0.4024, 0.309], ["O", "8f", 0.0137, 0.0956, 0.8927], ["O", "8f", 0.0814, 0.4718, 0.1346], ["O", "8f", 0.1294, 0.2046, 0.3549], ["O", "8f", 0.2021, 0.156, 0.6878], ["O", "8f", 0.2025, 0.4164, 0.934]], "relaxed_in": "r²SCAN", "starting_structure": "a calculated one from the Materials Project"}, "ground_state": {"method": "r²SCAN", "program": "dft", "energy_above_hull_meV_per_atom": 15, "magnetic_order": "none"}, "notes_on_the_results": {"notes": ["The zone's boundary is listed only where a wave doubles the cell. The softest mode there has 45% of its kinetic energy on Sc, 44% on O and 11% on Si. O moves furthest."]}, "run_times": {"this_property": ["r²SCAN single point (32 atoms, 32 k-points): 22 s on 4 vCPUs (AMD EPYC).", "r²SCAN single point, 216 runs: from 9 s (32 atoms, 32 k-points) to 74 s (64 atoms, 16 k-points) on 16 vCPUs, summing to 84 min.", "r²SCAN DFPT permittivity and Born charges with their ground state (32 atoms, 30 k-points, further k-points of its own for the field's response): 18 s on 16 vCPUs (AMD EPYC).", "phonopy, phonon spectrum and thermal properties from given force constants (32 atoms): 20 s on 4 vCPUs (AMD EPYC).", "phonopy, phonon density of states from given force constants (32 atoms): 9 s on 4 vCPUs (AMD EPYC).", "phonopy, phonon dispersion from given force constants (32 atoms): 2 s on 4 vCPUs (AMD EPYC).", "Together these used 23 vCPU-hours."]}}